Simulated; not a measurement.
{"film": "amorphous Y₂O₃", "guest": "Mn", "charge": "+2", "method": "Plane-wave PAW DFT in our DFT code, at Γ, in fixed periodic cells with one added atom of the guest. Many starts were proposed by a learned potential, and r²SCAN found every structure here, with a cutoff of 330 eV, coarse grids and a held total spin. Energies are single points at those structures, with a free spin and the program's search for lower electronic states, in r²SCAN, r²SCAN+rVV10 and PBEsol at 570 eV, and in HSE06 and DD-PBE0 at 510 eV. (The cutoffs are smooth, and the program's warnings quote their upper ends, 10% higher.) Another method may prefer another site, spin or path than r²SCAN's. DD-PBE0 is PBE0 with 1/ε∞ of exact exchange, here 0.26. A full shell with a wide gap was tested for a magnetic state only in r²SCAN. There is no spin–orbit coupling, and no thermal or zero-point term. A cell's highest filled and lowest empty Kohn–Sham levels are given where they lie at the guest, shifted for its images, which can put them outside the gap.", "cells": "The film is modelled by 6 periodic cells, with no surface, which were chosen from 12 for a low energy and a wide gap. First the learned potential PET-MAD-S 1.6 quenched them from the melt at a median rate of about 600 K/ps, with springs to keep hot anions from pairing. r²SCAN, in an earlier build of our DFT code, then aged each by keeping whichever of over 100 local disturbances lowered it, and r²SCAN+rVV10 relaxed it to zero stress. This record uses 1 of them. Cell 1 is left out, as its film partly crystallised during the searches.", "check_against_measurements": "This film and charge haven't been checked. In the method's main check, which it missed, singly charged ions' barriers in SiO₂ and As₂Se₃ were about a quarter too low. Six looser comparisons were from 56% too low to 31% too high, and four disputed or doubtful measurements were missed by factors of 2 to 9.", "known_errors": "Cells' barriers scatter by a median 21% of their mean. A missed chain leaves a barrier too high, and a missed site too low. Searched twice as hard from another seed, 11 barriers under 2.8 eV moved by a mean of 7% (37% at worst). Higher ones are usually too high: 11 moved by a mean of 12% (39% at worst), mostly downwards. The RPA, at r²SCAN's structures, differed from 113 full shells' barriers by a mean of 4%, and VASP's r²SCAN from 14 barriers by 1%. In cells four times as large, 9 barriers at charge +1 moved by a mean of 1.4%, and 3 other saddles weren't found again. Real films have rarer and deeper traps, and other defects, than a few small cells do.", "film_alone": {"atoms_in_a_cell": {"O": 63, "Y": 42}, "density_g_per_cm3": 5.19, "r²SCAN_permittivity_at_Γ_as_a_median_of_three_cells": {"static": 17.87, "optical": 3.85}, "gap_at_Γ_eV": {"r²SCAN": 4.22, "r²SCAN+rVV10": 4.15, "PBEsol": 3.64, "HSE06": 5.21, "DD-PBE0": 6.03}}, "definitions": "A cell's barrier is the highest top on the lowest chain of hops found that takes the guest from its lowest site to a site at least 10 Å away, and counts from the lowest site. The search, in r²SCAN, pulled the guest from the low sites in many directions, ran elastic bands between some of them, converged the saddles that mattered, and relaxed to both sides of each. The other methods were run only at the first site and r²SCAN's one or two highest tops, so they can miss their own highest. It's that atom's own barrier, with no field and no other defect. The charge is the whole cell's, and the barrier has no correction for its images. The film's strain energy is that of its atoms as they stand, with the guest taken away, over the untouched film. Its lasting change compares the last site with the first, each emptied and relaxed. Two of the film's atoms count as bonded up to 0.33 Å over their covalent radii's sum, unless both are Si, Ge, B or P and they share two or more N, O or C neighbours. A bond is listed as broken or made only if their distance also changes by over 0.5 Å, and a metal's contacts with metals, Si or Ge aren't listed.", "this_charge's_mean_energy_over_the_stablest_at_mid-gap_eV": {"r²SCAN": 0.0, "HSE06": 0.0}, "mean_barrier_eV": {"r²SCAN": 3.12, "r²SCAN+rVV10": 3.13, "PBEsol": 2.71, "HSE06": 3.08, "DD-PBE0": 3.1}, "methods_spread_percent_of_r²SCAN's": 13, "rates": {"about": "log₁₀ of the rate a second of such a move, from each method's mean barrier, with an assumed prefactor of 10¹³ a second, no field, and the film and the charge unchanged. An error of 0.2 eV is 1.5 powers of ten at 400 °C.", "100 °C": {"r²SCAN": -29.1, "r²SCAN+rVV10": -29.3, "PBEsol": -23.6, "HSE06": -28.6, "DD-PBE0": -28.9, "r²SCAN's_slowest_and_fastest_cells": [-29.1, -29.1]}, "400 °C": {"r²SCAN": -10.4, "r²SCAN+rVV10": -10.4, "PBEsol": -7.3, "HSE06": -10.1, "DD-PBE0": -10.2, "r²SCAN's_slowest_and_fastest_cells": [-10.3, -10.3]}}, "by_cell": {"cell 2": {"search": "13 paths that a learned potential proposed, 695 pulls and 18 bands met 252 sites and 78 converged saddles, in 33,807 force calls, of which the last 9,685 gained little or nothing.", "barrier_eV": {"r²SCAN": 3.12, "r²SCAN+rVV10": 3.13, "PBEsol": 2.71, "HSE06": 3.08, "DD-PBE0": 3.1}, "r²SCAN": {"lowest_site": {"film's_bonds_changed": {"broken": {"Y–O": 32}, "made": {"Y–O": 37}}, "neighbours_Å": "O 2.00, O 2.06, O 2.11, O 2.12, O 2.52", "guest's_Bader_charge_e": 1.39, "cell's_moment_μB": 5.0, "guest's_Hirshfeld_moment_μB": 4.37, "highest_filled_level": {"over_the_film's_valence_edge_eV": 1.2, "share_on_the_guest": 0.57}, "film's_strain_energy_eV": 1.82, "atoms_within_3.6_Å_of_the_guest_xyz": "O 1.71 0.57 0.87; O -1.15 1.48 0.87; O -0.16 -1.61 -1.34; O -0.79 -1.40 1.39; O -0.63 0.94 -2.25; Y 0.72 -2.90 0.30; Y 0.70 2.42 1.88; Y 0.95 -0.61 -2.95; Y -2.05 2.28 -0.97; Y -2.11 0.20 2.43; Y -2.20 -1.05 -2.16; O 2.65 0.34 -1.98"}, "highest_top": {"distance_from_the_lowest_site_Å": 6.7, "film's_bonds_changed_since_then": {"broken": {"Y–O": 9}, "made": {"Y–O": 8}}, "neighbours_Å": "O 1.91, O 1.97, O 2.25, O 2.33", "guest's_Bader_charge_e": 1.36, "cell's_moment_μB": 5.0, "guest's_Hirshfeld_moment_μB": 4.35, "highest_filled_level": {"over_the_film's_valence_edge_eV": 1.01, "share_on_the_guest": 0.52}, "lowest_empty_level": {"over_the_film's_valence_edge_eV": 3.52, "share_on_the_guest": 0.58}, "film's_strain_energy_eV": 3.89, "atoms_within_3.6_Å_of_the_guest_xyz": "O 0.05 1.71 -0.85; O 0.00 -1.50 1.28; O 0.22 -0.89 -2.06; O -2.31 -0.23 -0.26; Y -1.61 0.76 -2.17; O 2.46 0.48 1.27; O -0.47 1.85 2.11; Y 0.88 0.01 2.75; Y 1.77 -2.14 -1.05; Y -2.27 -1.66 1.33; Y -1.23 3.18 0.41"}, "hops": [{"top_eV": 2.98, "neighbours_at_the_top_Å": "O 1.83, O 1.95, O 1.97, Y 2.75, Y 2.86", "next_site_eV": 2.47, "neighbours_there_Å": "O 1.89, O 2.02, O 2.03, O 2.05", "guest_moves_Å": 4.2, "film's_largest_move_Å": 1.9}, {"top_eV": 2.88, "neighbours_at_the_top_Å": "O 1.91, O 2.03, O 2.08, O 2.37, O 2.48", "next_site_eV": 1.7, "neighbours_there_Å": "O 1.94, O 1.95, O 2.03, O 2.33", "guest_moves_Å": 2.3, "film's_largest_move_Å": 1.5, "lesser_sites_passed": 1}, {"top_eV": 3.12, "neighbours_at_the_top_Å": "O 1.91, O 1.97, O 2.25, O 2.33", "next_site_eV": 2.78, "neighbours_there_Å": "O 1.92, O 1.96, O 2.05, O 2.12, Y 2.71", "guest_moves_Å": 2.6, "film's_largest_move_Å": 1.1, "lesser_sites_passed": 1}, {"top_eV": 2.94, "neighbours_at_the_top_Å": "O 1.94, O 1.96, O 2.04, O 2.13, Y 2.69", "next_site_eV": 1.48, "neighbours_there_Å": "O 1.96, O 2.00, O 2.03, O 2.14", "guest_moves_Å": 2.2, "film's_largest_move_Å": 1.4, "lesser_sites_passed": 1}, {"top_eV": 1.68, "neighbours_at_the_top_Å": "O 1.98, O 2.03, O 2.04, O 2.12", "next_site_eV": 0.72, "neighbours_there_Å": "O 1.97, O 2.02, O 2.06, O 2.24, Y 2.94", "guest_moves_Å": 0.6, "film's_largest_move_Å": 1.8, "lesser_sites_passed": 1}, {"top_eV": 2.0, "neighbours_at_the_top_Å": "O 1.94, O 2.03, O 2.13, O 2.25, Y 2.86", "next_site_eV": 0.28, "neighbours_there_Å": "O 2.05, O 2.08, O 2.09, O 2.21, O 2.37", "guest_moves_Å": 4.2, "film's_largest_move_Å": 1.1}], "film's_bonds_changed_at_the_end": {"broken": {"Y–O": 4}, "made": {"Y–O": 5}}, "lasting_change_in_the_film_eV": -0.05}}}, "run_times": ["further relaxations at one charge, in r²SCAN at the searches' cutoff, in our DFT code (106 atoms): 136 s on one H100.", "a stretch of the search for hops, in r²SCAN at the searches' cutoff, in our DFT code, 3 runs (106 atoms): 1,203 to 2,900 s each on one H100.", "searches for saddles and their ends with a learned potential, and not DFT, 2 runs (106 atoms): 460 to 511 s each on one shared H100.", "saddles from proposed paths, in r²SCAN at the searches' cutoff, in our DFT code (106 atoms): 285 s on one H100.", "single points in r²SCAN, with the search for lower states, in our DFT code, 4 runs (105 to 106 atoms): 346 to 1,079 s each on 8 vCPUs (AMD EPYC 9755).", "single points in r²SCAN, then r²SCAN+rVV10, then PBEsol, with the search for lower states, in our DFT code, 3 runs (106 atoms): 295 to 406 s each on 8 vCPUs (AMD EPYC 9755).", "single points in HSE06, then DD-PBE0, with the search for lower states, in our DFT code, 3 runs (106 atoms): 27 to 34 s each on one H100.", "relaxations of the film with the guest taken out, in r²SCAN at the searches' cutoff, in our DFT code (105 atoms): 277 s on 4 vCPUs (AMD EPYC 9755)."]}